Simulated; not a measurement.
{"formula": "RbMnNpBr6", "space_group": "P-31c", "property": "magnetic ground state among collinear orders", "method": {"name": "r²SCAN+U (U = 1.7 eV on Mn and 1 eV on Np)", "program": "dft", "known_error": "On oxides and halides with a U in our tests, it told rightly whether a magnet has a net moment or is an antiferromagnet in 158 of 184, missed measured ordered moments by 0.3 μB on average, and gave an order to 10 of 11 that really have none."}, "notes": ["The moments are spins alone, and a site's is that within a sphere whose radius is about 0.4 of its atom's shortest bond.", "The values with spin–orbit coupling rest on a further run, with no atom moved and the spins started along c. All the others leave it out. A small change in an actinide's spin doesn't show that the coupling matters little.", "The moments on neptunium are the spins alone, without the orbital moment, which opposes the spin and is usually as large or larger. The real moments on neptunium, and their order, may be quite different, or they may vanish.", "In our tests on five chlorides and bromides, the gap in r²SCAN with a U was up to 1.5 eV too narrow.", "With spin–orbit coupling a gap in r²SCAN+U is usually too narrow, so it needn't be nearer the real one than the gap without."], "caution": "Some of these results are doubtful; see the notes after them.", "structure": {"cell": {"a": 7.325, "c": 14.896}, "sites": [["Rb", "2b", 0, 0, 0], ["Mn", "2c", "1/3", "2/3", 0.25], ["Np", "2d", "2/3", "1/3", 0.25], ["Br", "12i", 0.0209, 0.3793, 0.1433]], "relaxed_in": "r²SCAN+U (U = 1.7 eV on Mn and 1 eV on Np)", "starting_structure": "a calculated one from the Alexandria database"}, "values": {"magnetic_order": "antiferromagnetic", "kind_of_order_is_decided_in_this_method": false, "net_moment_μB_per_formula_unit": 0.0, "site_moments_μB": {"Mn": [4.58, -4.58], "Np": [3.77, -3.77]}, "with_spin_orbit": {"sizes_of_spin_moments_μB": {"Mn": 4.58, "Np": 3.64}}, "without_it_on_the_same_k_points": {"sizes_of_spin_moments_μB": {"Mn": 4.58, "Np": 3.77}}, "list_of_orders": [{"order": "the ground state's order (spins opposed in all of the Mn–Np pairs at 4.24 Å and none at 7.44 Å)", "energy_meV_per_magnetic_atom": -1.8}, {"order": "spins opposed in all of the Mn–Np pairs at 4.24 Å and half at 7.44 Å", "energy_meV_per_magnetic_atom": -1.7}, {"order": "Mn opposed to Np (spins opposed in all of the Mn–Np pairs at 4.24 Å and all at 7.44 Å)", "energy_meV_per_magnetic_atom": -1.7}, {"order": "spins opposed in 2/3 of the Mn–Np pairs at 4.24 Å and half at 7.44 Å", "energy_meV_per_magnetic_atom": -1.2}, {"order": "parallel spins", "energy_meV_per_magnetic_atom": 0}]}, "ground_state": {"method": "r²SCAN+U", "program": "dft", "energy_above_hull_meV_per_atom": 37}, "notes_on_the_results": {"notes": ["By their coarse meshes of k-points, the list's energies can be several meV off.", "The magnetic order is undecided, since the lowest states are too close to rank with confidence. One of them has a net moment of 1.0 μB per formula unit, and the values are for another. Spins are opposed in all of the Mn–Np pairs at 4.23 Å. The spins form alternating (100) layers, 2.1 to 4.2 Å apart.", "This is the lowest state found from 13 collinear starts. The list's distances and energies, per Mn or Np atom, are from rougher runs with fewer k-points, on the structure relaxed from parallel spins. With the two compared states relaxed and with the full k-points, this state lies 1.9 meV per Mn or Np atom below parallel spins. In the rougher runs, an opposed order at −1.2 meV per Mn or Np atom has a gap in r²SCAN+U that is 0.05 eV wider than parallel spins'. The list leaves out further states, from −1.2 up.", "The electrons with a U may settle in several states, and this is the lowest that a search found in this cell."]}}